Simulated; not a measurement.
{"formula": "Y5HfRh6", "space_group": "Immm", "property": "orbital make-up of the electronic states", "method": {"name": "r²SCAN, with Löwdin's projections of the states", "program": "our DFT code", "known_error": "In our tests on 61 crystals, our DFT code and VASP agreed within 0.05 eV on a centre and 1 point on a share nine times in ten, but another choice of orbitals often changes a share by 10 to 60% of itself, and typically moves a centre by 0.1 eV, or by 0.3 for an early metal's d and 0.7 for a metal's p."}, "notes": ["Our DFT code projects the states on free atoms' orbitals, made orthogonal by Löwdin's method, and our own script averages over energy, so counts and shares are approximate.", "A shell's centre is the mean energy of the middle 80% of its filled states, over all its element's atoms, and its marks are the means around their 10% and 90% points. Its count includes its share of the bonds, so a formally empty shell has one too.", "Energies are from the Fermi level, and states are counted down to −12 eV, or −17 for Y 4d and Hf 5d. A shell may have gaps between its marks, so its centre is a mean and needn't be a level. Weight in a distant band can pull a mark far out, and the centre too.", "Densities of states are of both spins, and are converged to about 5%, except beside narrow peaks and in dips. Those at the Fermi level are averaged over about 0.1 eV, so beside a steep edge they take in its tail.", "The rest of the states lies in shells that aren't named, such as most elements' outer s, or in no orbital, as between the atoms. Most metals' empty p shells aren't projected on, so their neighbours' counts and shares take in part of that weight.", "The d shell of Y is wide enough to take in part of the neighbours' states, so its weight in the filled states and at the Fermi level can be too high.", "These states are calculated without spin–orbit coupling, which would split Hf 5d."], "structure": {"cell": {"a": 4.78, "b": 6.805, "c": 14.369}, "sites": [["Y", "2a", 0, 0, 0], ["Y", "4i", 0, 0, 0.3324], ["Y", "4j", 0.5, 0, 0.1661], ["Hf", "2d", 0.5, 0, 0.5], ["Rh", "4h", 0, 0.2315, 0.5], ["Rh", "8l", 0, 0.2603, 0.1587]], "relaxed_in": "r²SCAN", "starting_structure": "a calculated one from the Alexandria database"}, "values": {"filled_shells": {"Y 4d": {"electrons_per_atom": 2.0, "centre_eV": -2.68, "lower_mark_eV": -4.1, "upper_mark_eV": -0.8}, "Hf 5d": {"electrons_per_atom": 2.7, "centre_eV": -2.92, "lower_mark_eV": -4.1, "upper_mark_eV": -0.8}, "Rh 4d": {"electrons_per_atom": 8.4, "centre_eV": -2.67, "lower_mark_eV": -3.8, "upper_mark_eV": -1.5}}, "states_at_the_fermi_level_per_eV_per_atom": 0.52, "mean_states_per_eV_per_atom_in_ranges_from_the_fermi_level": {"−1.5 to 0 eV": 0.45, "−0.3 to 0 eV": 0.43, "0 to 0.3 eV": 0.59, "0 to 1.5 eV": 0.72}, "shares_at_the_fermi_level_percent": {"Rh 4d": 49, "Y 4d": 27, "Hf 5d": 7, "the rest": 17}, "states_at_the_fermi_level_per_eV_per_atom_of_its_element": {"Y 4d": 0.34, "Hf 5d": 0.43, "Rh 4d": 0.51}}, "ground_state": {"method": "r²SCAN", "program": "our DFT code", "energy_above_hull_meV_per_atom": 10, "magnetic_order": "none"}, "notes_on_the_results": {"notes": ["Within 1.5 eV of the Fermi level the density of states, per eV and atom and averaged over about 0.1 eV, is highest (0.92) at the upper end of that range. Within 1.5 eV of the Fermi level it is lowest (0.33) at −0.45 eV."]}, "run_times": {"this_property": ["Our DFT code, r²SCAN single point with density of states (12 atoms, 8×8×8 k-mesh, 15×15×15 k-mesh for the density of states): 80 s on 16 vCPUs (AMD EPYC)."]}}